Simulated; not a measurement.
{"formula": "CaPd3", "space_group": "R-3m", "property": "electric field gradients and quadrupole couplings", "method": {"name": "r²SCAN", "program": "our DFT code", "known_error": "In our tests on 74 crystals, 83 quadrupole couplings of various elements lay typically 10% from the measured ones, and within 25% four times in five, though small ones can be far off."}, "notes": ["The gradients are for atoms at rest. Vzz is the tensor's principal value of largest size. A coupling is the size of eQVzz/h, for the isotope's tabulated quadrupole moment Q (Stone, IAEA, INDC(NDS)-0833, 2021). A site's number counts its element's sites in the structure's order."], "caution": "Some of these results are doubtful; see the notes after them.", "structure": {"cell": {"a": 5.342, "c": 26.626}, "sites": [["Ca", "3a", 0, 0, 0], ["Ca", "6c", 0, 0, 0.1399], ["Pd", "3b", 0, 0, 0.5], ["Pd", "6c", 0, 0, 0.3328], ["Pd", "18h", 0.1656, 0.8344, 0.2489]], "relaxed_in": "r²SCAN", "starting_structure": "a calculated one from the Open Quantum Materials Database"}, "values": {"sites": {"Ca1": {"Vzz_1e21_V_per_m2": 2.9, "asymmetry": 0.0, "Vzz_axis": "along c", "isotope": "43Ca", "quadrupole_coupling_size_MHz": 2.86, "highest_NQR_line_MHz": 0.613}, "Ca2": {"Vzz_1e21_V_per_m2": 0.6, "asymmetry": 0.0, "Vzz_axis": "along c", "isotope": "43Ca", "quadrupole_coupling_size_MHz": 0.593, "highest_NQR_line_MHz": 0.127}, "Pd1": {"Vzz_1e21_V_per_m2": -7.87, "asymmetry": 0.0, "isotope": "105Pd", "quadrupole_coupling_size_MHz": 126, "highest_NQR_line_MHz": 37.7}, "Pd2": {"Vzz_1e21_V_per_m2": -3.16, "asymmetry": 0.0, "isotope": "105Pd", "quadrupole_coupling_size_MHz": 50.5, "highest_NQR_line_MHz": 15.1}, "Pd3": {"Vzz_1e21_V_per_m2": -6.0, "asymmetry": 0.81, "isotope": "105Pd", "quadrupole_coupling_size_MHz": 95.8, "highest_NQR_line_MHz": 26.1}}}, "ground_state": {"method": "r²SCAN", "program": "our DFT code", "energy_above_hull_meV_per_atom": 0, "magnetic_order": "none"}, "repeats": [{"of": "a calculation of field gradients", "report": ["Electric field gradients at Ca, by VASP in r²SCAN, for the crystal at rest. Vzz is the tensor's principal value of largest size, in 10²¹ V/m², and η its asymmetry. C_Q is the size of eQVzz/h, for ⁴³Ca, which has spin 7/2 and Q = −40.8 mb. Every atom is held where it was in our DFT code's calculation of the field gradients.", "Ca1: Vzz = +2.84 along c and η = 0, so ⁴³Ca has C_Q = 2.80 MHz and its highest NQR line at 0.601 MHz.", "Ca2: Vzz = +0.59 along c and η = 0, so ⁴³Ca has C_Q = 0.580 MHz and its highest NQR line at 0.124 MHz.", "Of these sites Ca1 counts, since its gradient is the largest.", "Vzz at other sites: Pd1 −8.38, Pd2 −3.90, Pd3 −6.54.", "In our tests in r²SCAN, gradients of over 10²¹ V/m² differed between the two codes by 2.5% in the median, and by 14% or more at one site in ten.", "The number of sites follows from the structure, which the repeat holds, so it isn't checked."]}], "notes_on_the_results": {"notes": ["The gradient at Pd1, Pd2 and Pd3 is what is left of large parts that cancel. In our repeats of gradients over 0.3 × 10²¹ V/m² that passed our other checks, our DFT code's and VASP's sizes differed by over a quarter at 3 of 36 sites of Pd and 12 of 55 of Pt.", "At Pd1, Pd2 and Pd3, a coarser mesh of k-points may change the gradient by up to a quarter, or by 0.04 × 10²¹ V/m² where it is small.", "Where the asymmetry is near 1, Vzz's sign and axis say little."]}, "run_times": {"this_property": ["Our DFT code, r²SCAN single point with electric field gradients (12 atoms, 864 k-points): 14 s on 16 vCPUs (AMD EPYC).", "Our DFT code, r²SCAN single point with electric field gradients (12 atoms, 500 k-points): 21 s on 4 vCPUs (AMD EPYC).", "Together these used 5.1 vCPU-minutes."]}}